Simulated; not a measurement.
{"formula": "C6H8MnN8O4", "space_group": "Pnnm", "property": "electric field gradients and quadrupole couplings", "method": {"name": "r²SCAN+rVV10", "program": "dft", "known_error": "In our tests on 74 crystals, none a known magnet or with a U, 83 quadrupole couplings lay typically 10% from the measured ones, but small ones can be far off, and in four salts with nearly degenerate d orbitals Fe's Mössbauer splittings were mostly 1.6 to 3 times too large."}, "notes": ["The gradients are for atoms at rest. Vzz is the tensor's principal value of largest size. A coupling is the size of eQVzz/h, for the isotope's tabulated quadrupole moment Q (Stone, IAEA, INDC(NDS)-0833, 2021). A site's number counts its element's sites in the structure's order.", "The gradients are those of the magnetic state, whose order, uneven filling of the orbitals or slight distortion can give a site a gradient or an asymmetry that the structure's symmetry forbids. Where it makes a site's atoms differ, the largest is given. An NQR line leaves out the hyperfine field of that order, which would split it.", "Our tests had no ²H, and no ¹⁴N in a molecule. Where water or a CH₃, NH₃ or NH₄ group turns, a measured coupling is an average, and can be far smaller.", "The remaining notes are on the crystal's structure and ground state.", "Without a U, the gap in r²SCAN+rVV10 of a compound with moments on an open d shell can be several times too narrow.", "r²SCAN+rVV10 can choose the wrong magnetic order, or give one to a crystal that really has none."], "caution": "Some of these results are doubtful; see the notes after them.", "structure": {"cell": {"a": 5.598, "b": 14.326, "c": 7.051}, "sites": [["Mn", "2a", 0, 0, 0], ["C", "4f", 0, 0.5, 0.3899], ["C", "4g", 0.1597, 0.2944, 0], ["C", "4g", 0.1608, 0.7902, 0], ["O", "8h", 0.1976, 0.4898, 0.3086], ["N", "4g", 0.0239, 0.1534, 0], ["N", "4g", 0.0839, 0.7012, 0], ["N", "4g", 0.2287, 0.2069, 0], ["N", "4g", 0.2398, 0.6248, 0], ["H", "4g", 0.2758, 0.3546, 0], ["H", "4g", 0.3484, 0.8082, 0], ["H", "8h", 0.2058, 0.5847, 0.1165]], "relaxed_in": "r²SCAN+rVV10", "starting_structure": "a measured one from the Crystallography Open Database"}, "values": {"sites": {"Mn": {"Vzz_1e21_V_per_m2": 5.05, "asymmetry": 0.08, "Vzz_axis": "along c", "isotope": "55Mn", "quadrupole_coupling_size_MHz": 40.3, "highest_NQR_line_MHz": 12.1}, "C1": {"Vzz_1e21_V_per_m2": 3.7, "asymmetry": 0.26}, "C2": {"Vzz_1e21_V_per_m2": -2.53, "asymmetry": 0.02}, "C3": {"Vzz_1e21_V_per_m2": -2.42, "asymmetry": 0.31}, "O": {"Vzz_1e21_V_per_m2": -12.0, "asymmetry": 0.51, "isotope": "17O", "quadrupole_coupling_size_MHz": 7.45, "highest_NQR_line_MHz": 2.13}, "N1": {"Vzz_1e21_V_per_m2": -6.93, "asymmetry": 0.86, "isotope": "14N", "quadrupole_coupling_size_MHz": 3.43, "highest_NQR_line_MHz": 3.31}, "N2": {"Vzz_1e21_V_per_m2": -6.21, "asymmetry": 0.71, "isotope": "14N", "quadrupole_coupling_size_MHz": 3.07, "highest_NQR_line_MHz": 2.85}, "N3": {"Vzz_1e21_V_per_m2": -8.75, "asymmetry": 0.57, "isotope": "14N", "quadrupole_coupling_size_MHz": 4.33, "highest_NQR_line_MHz": 3.86}, "N4": {"Vzz_1e21_V_per_m2": -12.2, "asymmetry": 0.97, "isotope": "14N", "quadrupole_coupling_size_MHz": 6.05, "highest_NQR_line_MHz": 6.01}, "H1": {"Vzz_1e21_V_per_m2": 2.82, "asymmetry": 0.08, "isotope": "2H", "quadrupole_coupling_size_MHz": 0.195, "highest_NQR_line_MHz": 0.15}, "H2": {"Vzz_1e21_V_per_m2": 2.68, "asymmetry": 0.09, "isotope": "2H", "quadrupole_coupling_size_MHz": 0.185, "highest_NQR_line_MHz": 0.143}, "H3": {"Vzz_1e21_V_per_m2": 3.21, "asymmetry": 0.2, "isotope": "2H", "quadrupole_coupling_size_MHz": 0.222, "highest_NQR_line_MHz": 0.177}}}, "ground_state": {"method": "r²SCAN+rVV10", "program": "dft", "energy_above_hull_meV_per_atom": 259, "magnetic_order": "antiferromagnetic"}, "notes_on_the_results": {"notes": ["By Löwdin's projections, Mn's d orbitals hold 5.23 electrons, and dxy + dx²−y² − (dxz + dyz)/2 − dz² is +0.04, with z along the axis of Vzz. These counts move charge from anions to cations, so they compare only between sites with like neighbours, and to about 0.03 electron. A positive imbalance makes Vzz more positive, but uneven p orbitals, which aren't counted, often outweigh it.", "Where the asymmetry is near 1, Vzz's sign and axis say little."]}, "run_times": {"this_property": ["r²SCAN+rVV10 single point with electric field gradients (108 atoms, 32 k-points, spin-polarised): 2.0 min on 16 vCPUs (AMD EPYC).", "r²SCAN+rVV10 single point (108 atoms, 32 k-points, spin-polarised): 3.7 min on 16 vCPUs (AMD EPYC).", "Together these used 92 vCPU-minutes."]}}